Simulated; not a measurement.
{"film": "amorphous GeSe₂", "guest": "Ga", "method": "Plane-wave PAW DFT in our DFT code, at Γ, in fixed periodic cells with one added atom of the guest. Many starts were proposed by a learned potential, and r²SCAN found every structure here, with a cutoff of 330 eV, coarse grids and a held total spin. Energies are single points at those structures, with a free spin and the program's search for lower electronic states, in r²SCAN, r²SCAN+rVV10 and PBEsol at 570 eV, and in HSE06 and DD-PBE0 at 510 eV. (The cutoffs are smooth, and the program's warnings quote their upper ends, 10% higher.) Another method may prefer another site, spin or path than r²SCAN's. DD-PBE0 is PBE0 with 1/ε∞ of exact exchange, here 0.18. A full shell with a wide gap was tested for a magnetic state only in r²SCAN. There is no spin–orbit coupling, and no thermal or zero-point term. A cell's highest filled and lowest empty Kohn–Sham levels are given where they lie at the guest, shifted for its images, which can put them outside the gap.", "cells": "The film is modelled by 6 periodic cells, with no surface, which were chosen from 10 for a low energy and a wide gap. First a learned NEP potential quenched them from the melt at a median rate of about 0.5 K/ps under 0.3 GPa, and the learned PET-MAD-S 1.6 annealed those. r²SCAN, in an earlier build of our DFT code, then aged each by keeping whichever of over 100 local disturbances lowered it, and r²SCAN+rVV10 relaxed it to zero stress. This record uses 3 of them. ", "check_against_measurements": "We found no measured energy of solution or charge level to check these against. In As₂Se₃, cells with Cu, Ag or Au are stablest at −1 at mid-gap, while tracers of all three drift as about +1 in the real glass. In HSE06, +1 lies under 0.1 eV higher (4% of the gap or less). The guest's Bader charge is nearly the same at both, so the glass holds the two further electrons. Ten ions' bonds in silica, two silicate glasses and As₂Se₃ were a mean of 3.7% from those in X-ray absorption, and mostly too long, which missed our mark of 3%. The measured ions have compensating charges nearby, which these lack, and six are in a glass of another composition.", "known_errors": "Cells scatter by a median 0.14 eV, and in 10 trials another seed's first search moved the stablest energy by a mean of 0.15 eV (each about 6% of a typical one), and at worst by 0.65 eV. In cells four times as large, 9 energies at charge +1 moved by a mean of 0.02 eV (about 1%), 16 at +2 by 0.10 eV (2%), and 10 at higher charges by 0.25 eV (5%), and at worst by 0.53 eV. About a tenth of charged sites have a potential that is centred away from the guest, and can be further off. VASP's r²SCAN, at the same structures, differed from 21 energies of solution by a mean of 0.04 eV (1.5%). A search twice as hard found a site over 0.1 eV lower for 16 of 81 charges, and ended that much higher for 3. Real films have rarer and deeper sites, and other defects, than a few small cells do, and their density may differ.", "film_alone": {"atoms_in_a_cell": {"Ge": 34, "Se": 68}, "density_g_per_cm3": 4.15, "r²SCAN_permittivity_at_Γ_as_a_median_of_three_cells": {"static": 7.86, "optical": 5.7}, "flaws_summed_over_these_cells": {"Ge with 2 bonds": 5, "Ge with 3 bonds": 3, "Se with 3 bonds": 4, "Se with 1 bonds": 1}}, "definitions": "An energy of solution is that of moving one atom from its own crystal (orthorhombic (α) Ga, relaxed in each semilocal method on a dense mesh), or from the vacuum, to the lowest site found in a cell. Any electrons go to or from the middle of that method's gap. A real contact sets another Fermi level, and each eV higher adds the charge × 1 eV, so a negative energy needn't mean that the metal dissolves. A charge is the whole cell's, and needn't be the guest's oxidation state. Its images are corrected by Kumagai and Oba's scheme. Charges from 0 to +3 were tried. A learned potential relaxed over 100 starts in a cell, in its voids and its bonds, and at each charge r²SCAN relaxed the lowest few and some others. The guest replaces no atom, so a slow reaction with the film could end lower. A charge has values only if r²SCAN leaves no loose electron, hole or spin in the film in at least half of the cells, though the film's own bonds may take up or give a pair of electrons. A level under 0 or over the gap lies in a band. Two of the film's atoms count as bonded up to 0.33 Å over their covalent radii's sum, unless both are Si, Ge, B or P and they share two or more N, O or C neighbours. A bond is listed as broken or made only if their distance also changes by over 0.5 Å, and a metal's contacts with metals, Si or Ge aren't listed.", "stablest_charge_at_mid-gap": {"r²SCAN": "+1", "r²SCAN+rVV10": "+1", "PBEsol": "+1", "HSE06": "+1", "DD-PBE0": "+1"}, "its_mean_energy_of_solution_eV": {"from_its_crystal": {"r²SCAN": -0.7, "r²SCAN+rVV10": -0.79, "PBEsol": -0.79}, "from_the_free_atom": {"r²SCAN": -3.54, "r²SCAN+rVV10": -3.82, "PBEsol": -3.85, "HSE06": -3.38, "DD-PBE0": -3.33}}, "references'_moments_μB": {"the_free_atom": 1.0}, "methods_agree_on": {"the_stablest_charge": true, "the_sign_from_its_crystal": true, "the_sign_from_the_free_atom": true}, "by_charge": {"+1": {"mean_from_its_crystal_eV": {"r²SCAN": -0.7, "r²SCAN+rVV10": -0.79, "PBEsol": -0.79}, "mean_from_the_free_atom_eV": {"r²SCAN": -3.54, "r²SCAN+rVV10": -3.82, "PBEsol": -3.85, "HSE06": -3.38, "DD-PBE0": -3.33}, "r²SCAN_lowest_sites": {"cell 1": {"from_its_crystal_eV": -0.77, "charge_correction_in_that_eV": 0.16, "film's_bonds_changed": {"broken": {"Ge–Se": 1, "Se–Se": 1}, "made": {"Ge–Se": 1}}, "neighbours_Å": "Se 2.34, Se 2.35, Se 2.44, Se 2.60", "guest's_Bader_charge_e": 1.06, "cell's_moment_μB": 0, "atoms_within_3.6_Å_of_the_guest_xyz": "Se 1.96 0.05 -1.28; Se -1.72 0.46 -1.54; Se 0.05 -2.36 0.64; Se 0.28 1.40 2.17; Ge 1.57 2.12 -2.27; Ge 2.03 -1.79 2.24"}, "cell 2": {"from_its_crystal_eV": -0.46, "charge_correction_in_that_eV": 0.15, "film's_bonds_changed": {"broken": {"Ge–Se": 4, "Se–Se": 1}, "made": {"Ge–Se": 3}}, "neighbours_Å": "Se 2.33, Se 2.40, Se 2.42, Se 2.76", "guest's_Bader_charge_e": 1.06, "cell's_moment_μB": 0, "atoms_within_3.6_Å_of_the_guest_xyz": "Se -1.66 1.44 0.74; Se 0.20 -2.22 0.88; Se 1.99 1.12 -0.78; Se -1.19 -0.03 -2.49; Ge 2.39 -1.88 1.70; Ge 2.85 1.62 1.33"}, "cell 3": {"from_its_crystal_eV": -0.89, "charge_correction_in_that_eV": 0.17, "film's_bonds_changed": {"broken": {"Ge–Se": 2}, "made": {"Ge–Se": 1}}, "neighbours_Å": "Se 2.36, Se 2.39, Se 2.46, Se 2.49", "guest's_Bader_charge_e": 1.07, "cell's_moment_μB": 0, "atoms_within_3.6_Å_of_the_guest_xyz": "Se -2.15 0.37 0.90; Se 1.76 1.17 1.10; Se 0.82 -2.29 -0.35; Se 0.32 0.99 -2.26; Ge 1.76 2.39 -0.89; Ge 1.66 -1.28 -2.62"}}}, "+3": {"mean_from_its_crystal_eV": {"r²SCAN": 1.34, "r²SCAN+rVV10": 1.25, "PBEsol": 1.0}, "mean_from_the_free_atom_eV": {"r²SCAN": -1.5, "r²SCAN+rVV10": -1.78, "PBEsol": -2.06, "HSE06": -1.4, "DD-PBE0": -1.36}, "r²SCAN_lowest_sites": {"cell 1": {"from_its_crystal_eV": 1.22, "charge_correction_in_that_eV": 1.33, "film's_bonds_changed": {"broken": {"Ge–Se": 1}}, "neighbours_Å": "Se 2.38, Se 2.40, Se 2.47, Se 2.52", "guest's_Bader_charge_e": 1.07, "cell's_moment_μB": 0, "atoms_within_3.6_Å_of_the_guest_xyz": "Se 0.27 -1.67 -1.67; Se -2.13 0.08 1.10; Se 1.91 -0.63 1.43; Se 0.77 2.17 -1.03; Ge 2.00 -2.46 -0.26"}, "cell 2": {"from_its_crystal_eV": 1.62, "charge_correction_in_that_eV": 1.23, "film's_bonds_changed": {"broken": {"Ge–Se": 2, "Se–Se": 1}, "made": {"Ge–Se": 3}}, "neighbours_Å": "Se 2.36, Se 2.44, Se 2.46, Ge 2.48", "guest's_Bader_charge_e": 0.94, "cell's_moment_μB": 0, "atoms_within_3.6_Å_of_the_guest_xyz": "Se -0.64 2.27 0.11; Se -1.20 -1.34 -1.65; Se -0.94 -1.30 1.86; Ge 2.12 -1.06 -0.72; Ge -3.14 -1.48 -0.39"}, "cell 3": {"from_its_crystal_eV": 1.19, "charge_correction_in_that_eV": 1.35, "film's_bonds_changed": {"broken": {"Ge–Se": 1}, "made": {"Ge–Se": 1}}, "neighbours_Å": "Se 2.37, Se 2.38, Se 2.47, Se 2.51", "guest's_Bader_charge_e": 1.06, "cell's_moment_μB": 0, "atoms_within_3.6_Å_of_the_guest_xyz": "Se 0.86 0.13 2.21; Se 0.66 1.75 -1.47; Se 0.36 -2.05 -1.33; Se -2.44 -0.11 0.58; Ge 2.66 1.77 -0.26; Ge 2.87 -1.04 1.83"}}}}, "charges_with_no_value": {"0": "In r²SCAN much of the spin lies in the film, away from the guest, in most or all of the cells.", "+2": "In r²SCAN a hole lies in the film, or in a new bond between its anions, in most or all of the cells."}, "doubts": ["Some of these results are doubtful; see the notes after them."], "notes_on_the_results": {"doubts": ["The search found the cell lower at mid-gap at charge 0, which has no value.", "At charge +1 in cell 1, the guest binds to or undoes a flaw of the cell's own (Ge with 2 bonds), which may hold some of the charge, and may be rarer in a real film.", "At charge +1 in cell 1, the film ends 0.05 eV lower in r²SCAN once the guest is taken out again, and that gain isn't counted.", "At charge +1 in cell 2, the guest binds to or undoes a flaw of the cell's own (Ge with 2 bonds, Se with 3 bonds), which may hold some of the charge, and may be rarer in a real film.", "At charge +1 in cell 3, the guest binds to or undoes a flaw of the cell's own (Se with 1 bonds), which may hold some of the charge, and may be rarer in a real film.", "At charge +3 in cell 1, the guest binds to or undoes a flaw of the cell's own (Ge with 2 bonds, Se with 3 bonds), which may hold some of the charge, and may be rarer in a real film.", "At charge +3 in cell 2, the guest binds to or undoes a flaw of the cell's own (Ge with 2 bonds, Ge with 3 bonds, Se with 3 bonds), which may hold some of the charge, and may be rarer in a real film.", "At charge +3 in cell 3, the guest binds to or undoes a flaw of the cell's own (Se with 1 bonds), which may hold some of the charge, and may be rarer in a real film."]}, "run_times": ["the guest's starting places, by geometry alone, 3 runs: 8 to 10 s each on 4 vCPUs (AMD EPYC 9755).", "relaxations with a learned potential, and not DFT, 24 runs (103 atoms): 4 to 21 s each on one shared H100.", "relaxations at each charge, in r²SCAN at the searches' cutoff, in our DFT code, 3 runs (103 atoms): 74 to 112 s each on one H100.", "single points in r²SCAN, then r²SCAN+rVV10, then PBEsol, with the search for lower states, in our DFT code, 9 runs (102 to 103 atoms): 239 to 744 s each on 8 vCPUs (AMD EPYC, AMD EPYC 9755).", "single points in HSE06, then DD-PBE0, with the search for lower states, in our DFT code, 3 runs (102 atoms): 45 to 49 s each on one H200.", "relaxations at each charge, in r²SCAN at the searches' cutoff, in our DFT code, 2 runs (103 atoms): 156 to 300 s each on 4 vCPUs (AMD EPYC 9755).", "single points in HSE06, then DD-PBE0, with the search for lower states, in our DFT code, 6 runs (103 atoms): 27 to 67 s each on one H100.", "relaxations of the film with the guest taken out, in r²SCAN at the searches' cutoff, in our DFT code, 3 runs (102 atoms): 444 to 601 s each on 4 vCPUs (AMD EPYC 9755).", "single points in r²SCAN, with the search for lower states, in our DFT code, 3 runs (102 atoms): 147 to 226 s each on 8 vCPUs (AMD EPYC 9755).", "the free atom in r²SCAN, in our DFT code (1 atoms): 166 s on 8 vCPUs (AMD EPYC).", "the free atom in r²SCAN+rVV10, in our DFT code (1 atoms): 173 s on 8 vCPUs (AMD EPYC).", "the free atom in PBEsol, in our DFT code (1 atoms): 154 s on 8 vCPUs (AMD EPYC).", "the free atom in HSE06, in our DFT code (1 atoms): 164 s on 8 vCPUs (AMD EPYC).", "the free atom in DD-PBE0, in our DFT code (1 atoms): 366 s on 8 vCPUs (AMD EPYC).", "the guest's own crystal, relaxed in r²SCAN, in our DFT code (4 atoms): 36 s on 8 vCPUs (AMD EPYC).", "the guest's own crystal, relaxed in r²SCAN+rVV10, in our DFT code (4 atoms): 31 s on 8 vCPUs (AMD EPYC).", "the guest's own crystal, relaxed in PBEsol, in our DFT code (4 atoms): 22 s on 8 vCPUs (AMD EPYC)."]}